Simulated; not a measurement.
{"formula": "Na3Th2PaTe6", "space_group": "C2/m", "property": "Bader charges", "method": {"name": "r²SCAN+rVV10, with Bader's analysis of the density", "program": "our DFT code", "known_error": "In our tests on over 100 crystals, our DFT code's and VASP's mean charges of an element differed by 0.01 e in the median, and by about 0.3 e at most, in perchlorates, where our DFT code's match a calculation with all the electrons."}, "notes": ["A Bader charge is not an oxidation state: in a salt it's usually smaller, and in an alloy it also counts how the atoms share the space.", "Our own script averages the atoms' charges, and gives any maximum of the density on a bond between two like atoms of a non-metal or metalloid to those atoms.", "Electrons between the atoms, as in an electride, count as an atom's unless the density has a maximum there.", "The values leave out spin–orbit coupling.", "The remaining notes are on the crystal's structure and ground state.", "Few compounds of Pa have been made, so a missing competing phase is likelier than usual.", "A partly filled 5f shell has several states in r²SCAN, and a calculation can end in one that is up to 0.1 eV per atom above the lowest, with another gap and another ranking of the magnetic orders. In our tests, r²SCAN's volumes for metals with moments on uranium, plutonium or americium ran from 6% too small to 15% too large.", "The ground state's moments on protactinium are the spins alone, without the orbital moments that spin–orbit coupling brings. The real moments on protactinium, and their order, may be quite different, and in many such metals they vanish.", "DFT can miss strong correlation in the 5f bands of protactinium, so the real states at the Fermi level may be quite different.", "r²SCAN+rVV10 can give a metal moments that are too large, or that the real one lacks, and can choose the wrong order."], "caution": "The crystal's structure or ground state is in some doubt; see the notes after the results.", "structure": {"cell": {"a": 7.711, "b": 12.821, "c": 8.086, "beta": 106.97}, "sites": [["Na", "2a", 0, 0, 0], ["Na", "4g", 0, 0.3356, 0], ["Th", "4h", 0, 0.1765, 0.5], ["Pa", "2d", 0, 0.5, 0.5], ["Te", "4i", 0.2431, 0, 0.7387], ["Te", "8j", 0.2545, 0.3358, 0.7529]], "relaxed_in": "r²SCAN+rVV10", "starting_structure": "a calculated one from the Alexandria database"}, "values": {"mean_charges_e": {"Na": 0.85, "Th": 1.83, "Pa": 1.61, "Te": -1.31}, "mean_basin_volumes_Å3": {"Na": 9.9, "Th": 25.3, "Pa": 25.6, "Te": 46.1}}, "ground_state": {"method": "r²SCAN+rVV10", "program": "our DFT code", "energy_above_hull_meV_per_atom": 55, "magnetic_order": "antiferromagnetic"}, "notes_on_the_results": {"notes": ["The remaining notes are on the crystal's structure and ground state.", "Against the structure on which the magnetic orders were first compared, the lowest one's relaxation strains the crystal by up to 1.9% and shifts atoms by up to 0.06 Å.", "Spin–orbit coupling takes the ground state's density of states at the Fermi level from 0.35 to 0.42 per eV per atom."]}, "run_times": {"this_property": ["Our DFT code, r²SCAN+rVV10 single point with Bader charges (24 atoms, 144 k-points, spin-polarised): 4.5 min on 16 vCPUs (Intel Xeon)."]}}